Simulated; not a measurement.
{"formula": "Zn3InAlO6", "space_group": "R3m", "property": "elastic stiffness", "method": {"name": "r²SCAN, from the stresses under strains of about 1% with the atoms relaxed, at 0 K", "program": "dft", "known_error": "In our tests of r²SCAN on semiconductors and insulators without moments, the bulk modulus was typically 6% from the measured one (167 crystals), and the shear modulus 4%, mostly too high (57)."}, "notes": ["The constants are the independent ones, in Voigt's notation, with x along a and y in the plane of a and b.", "The first three moduli are a polycrystal's, as Hill's means of Reuss's and Voigt's bounds, and they give the sound speeds and the Debye temperature. The hydrostatic bulk modulus is a single crystal's, in the limit of zero pressure. The minimum conductivity is Cahill's estimate of what vibrations alone would carry in the same solid fully disordered, at high temperature, and isn't the crystal's.", "An elastically stable crystal can still have unstable vibrations.", "The remaining notes are on the crystal's structure and ground state.", "The gap of an oxide of Zn, Cd, In or tetravalent Sn in r²SCAN is often half the real one."], "structure": {"cell": {"a": 3.249, "c": 41.285}, "sites": [["Zn", "3a", 0, 0, 0], ["Zn", "3a", 0, 0, 0.1222], ["Zn", "3a", 0, 0, 0.5184], ["In", "3a", 0, 0, 0.2592], ["Al", "3a", 0, 0, 0.3944], ["O", "3a", 0, 0, 0.0612], ["O", "3a", 0, 0, 0.1699], ["O", "3a", 0, 0, 0.349], ["O", "3a", 0, 0, 0.44], ["O", "3a", 0, 0, 0.5659], ["O", "3a", 0, 0, 0.9527]], "relaxed_in": "r²SCAN", "starting_structure": "a calculated one, made by putting other elements into a structure from the Materials Project or the Crystallography Open Database and relaxing it with the learned potential PET-OMat"}, "values": {"bulk_modulus_GPa": 171, "shear_modulus_GPa": 56.6, "young_modulus_GPa": 153, "poisson_ratio": 0.35, "elastically_stable": true, "elastic_constants_GPa": {"C11": 248, "C12": 136, "C13": 121, "C33": 287, "C44": 49.2, "C14": -4.4}, "density_g_per_cm3": 5.73, "hydrostatic_bulk_modulus_GPa": 171, "bulk_modulus_bounds_GPa": [171, 171], "shear_modulus_bounds_GPa": [55.6, 57.6], "universal_anisotropy_index": 0.19, "bulk_over_shear_modulus": 3.02, "young_moduli_along_x_y_z_GPa": [159, 159, 210], "linear_compressibilities_along_x_y_z_per_TPa": [2.05, 2.05, 1.75], "longitudinal_sound_speed_km_per_s": 6.56, "transverse_sound_speed_km_per_s": 3.14, "mean_sound_speed_km_per_s": 3.53, "debye_temperature_K": 467, "minimum_lattice_thermal_conductivity_W_per_m_K": 1.4}, "ground_state": {"method": "r²SCAN", "program": "dft", "energy_above_hull_meV_per_atom": 33, "magnetic_order": "none"}, "run_times": {"this_property": ["r²SCAN relaxation in a fixed cell for the elastic constants, 5 runs (11 atoms, 196 k-points): from 16 s (3 steps) to 90 s (5 steps) on 4 vCPUs (Intel Xeon), summing to 4.8 min."]}}